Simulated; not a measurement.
{"formula": "CaPbF6", "space_group": "Fm-3m", "property": "point defect", "of": {"defect": "Li on Ca's site"}, "method": {"name": "r²SCAN supercell at one k-point, searched from several starting structures in PBEsol, corrected for its size, and set against HSE06's band edges", "program": "VASP 6.6.1, with our DFT code for the band edges and the permittivity, and pydefect 0.10.1 for the correction", "known_error": "Twenty-four acceptors' levels were 0.26 eV from measured ones on average, and mostly too deep, and localised holes were up to 0.8 eV too deep; formation energies were 0.5 eV off for Schottky and Frenkel pairs, nearly all in halides, and a like calculation of neutral oxygen vacancies was 0.8 eV off."}, "notes": ["Each charge's spin was chosen at a k-point that splits degenerate levels, and in PBEsol unless another came close there, so a higher one may be the true one. Only the nearest neighbours are listed, so longer bonds may be left out. In such a compound of Pb, HSE06's gap may be too wide as well as too narrow, and the levels' depths err with it. The edges' error also passes into the formation energies of charged states, and of those with a shallow or localised carrier.", "The remaining notes are on the crystal's structure and ground state.", "The gap of a halide in r²SCAN is typically 25 to 35% too narrow, by our tests."], "caution": "Some of these results are doubtful; see the notes after them.", "values": {"host_band_gap_eV": 5.99, "stable_charges": [1, 0, -1], "further_charges_may_be_stable": true, "transition_levels": [{"charges": "+1/0", "above_valence_band_eV": null, "below_conduction_band_eV": null}, {"charges": "0/-1", "above_valence_band_eV": 2.74, "below_conduction_band_eV": 3.25, "kind": "hole localised at the defect"}], "formation_energy_with_fermi_level_at_valence_band_top_eV": {"+1": null, "0": 1.71, "-1": 4.45}, "formation_energy_with_fermi_level_in_mid_gap_eV": 1.45, "growth_for_these_energies": {"chemical_potentials_from_elements_at_0_K_eV": {"Li": -5.67, "Ca": -10.88}, "in_equilibrium_with": ["the phases into which the crystal would decompose, in its place", "solid PbF₄ from OQMD", "solid Ca₅Pb₃F₂₂ (structure by analogy)", "solid PbF₃ from our own calculations", "solid Li₂PbF₆ (structure by analogy)"]}, "unpaired_electrons": {"+1": null, "0": 1, "-1": 0}, "capture_of_a_carrier": {"charge_before": 0, "captures": "electron", "zero_phonon_line_eV": 3.25, "relaxation_energy_eV": 2.02, "mean_phonon_energy_meV": 37, "huang_rhys_factor": 54.2, "classical_barrier_to_nonradiative_capture_eV": 0.19, "emission_peak_if_radiative_eV": 1.23, "emission_width_at_300_K_eV": 0.82}}, "structure": {"cell": {"a": 8.622}, "sites": [["Ca", "4a", 0, 0, 0], ["Pb", "4b", 0.5, 0.5, 0.5], ["F", "24e", 0.2603, 0, 0]], "relaxed_in": "r²SCAN", "starting_structure": "a calculated one from the Materials Project"}, "ground_state": {"method": "r²SCAN", "program": "our DFT code", "energy_above_hull_meV_per_atom": 8, "magnetic_order": "none"}, "notes_on_the_results": {"notes": ["Charges from +3 to −1 were calculated, in a supercell of 48 atoms whose images lie 10.6 Å apart. There, at one mean-value k-point, away from Γ, VASP relaxed 17 defect structures with PBEsol, and then, with r²SCAN, the best at each charge that the defect held. A relaxation stops, often at its first step in the second functional, once it is predicted to gain under 4 meV more in the first or 8 meV in the second, and that gain is counted. One that runs out of steps may have up to 50 meV left. The size correction (after Kumagai and Oba) uses a static permittivity of 5.1.", "Aligned by the mean electrostatic potential, HSE06's valence-band top lies 1.12 eV below r²SCAN's, and its conduction-band bottom 0.37 eV above r²SCAN's, whose gap is 4.49 eV with the supercell's settings. These values leave out spin–orbit coupling, which widens the ground state's gap by 0.02 eV. Unless it is said below, a deep level stays put while those edges move, so its depth changes by that edge's shift.", "At the level (0/−1) the hole is localised on a single F (one with 1 Li and 1 Pb neighbours). Its energy is taken from the orbital that it empties, in the distorted cell with that orbital filled, since r²SCAN would spread it out, and moves with the valence-band top from r²SCAN to HSE06.", "At a charge of −1, it has 6 F at 2.15 to 2.22 Å, where Ca had 6 F at 2.24 Å. At a charge of +1, with two unpaired electrons and 97% of the atoms' spin on three F, it has 3 F at 1.83 to 1.87 Å, where Ca had 6 F at 2.24 Å (of which 3 F are now 2.71 to 3.05 Å away), and lies 1.0 Å off the site, and one F atom has moved 2.0 Å off its site. At a charge of 0 the defect has the localised hole. 96% of its orbital is on one F. The F's bond to Pb, of 2.05 Å, lengthens by 0.34 Å, and its bond to Li, of 2.19 Å, lengthens by 0.17 Å.", "By these energies the crystal can't form from F₂ at 1000 K and 1 bar (−1.09 eV for F), so, of the growths that its competing phases allow, the one that needs the least of that gas is taken, whether or not it is the best. These energies put the crystal 8 meV per atom above its competing phases of other formulas, which is within the functional's error, so it is taken as level with them, which narrows the chemical potentials' range or fixes them.", "At a charge of 0 the defect can capture an electron from the conduction-band bottom, which frees 3.25 eV. The atoms then move, by 4.7 amu^½ Å in mass-weighted distance, and give 2.02 eV to phonons, so the emission peaks at 1.23 eV. Of that relaxation, 0.63 eV is the correction for the cell's size, mostly for the ions' polarisation beyond it. The motion and its forces are only those within the cell. By the forces that set off that motion, the phonons' mean energy is 37 meV, and so the Huang–Rhys factor is 54. That makes the band 0.65 eV wide at half its height in the cold, and 0.82 eV at 300 K. The two states' parabolas cross 0.19 eV up, which is the classical barrier to capture without light. Any error in HSE06's gap passes into these energies. Stiff modes rule the phonons' mean energy, so the Huang–Rhys factor is a lower bound. The electron is taken from its band's edge, though by this method it first traps itself in this crystal, by 1.26 eV, which would lower the zero-phonon line by as much. In our tests in GaN, this method's emission peaks were 0.15 to 0.9 eV too low.", "The spin isn't settled, since with no unpaired electrons the charge of +1 lies only about 0.01 eV higher than with two.", "Where this defect's charge is +1, an atom has left its site, or a carrier lies some way off, so the defect has no clear centre. The size correction's point charge is then put at whichever of several places, among the defect's parts, makes the correction largest. One point charge describes so extended a defect only roughly, so that energy and its levels are less sure.", "A state at a charge of +2 isn't counted, since this method can't put a further, loosely held hole on the same footing as the trapped first one.", "At a charge of +1 the second hole comes out 2.56 eV less deep than the first, but from plain r²SCAN, which tends to spread such carriers. So that charge may well lie lower, and its energy and levels aren't settled. By this method a hole also traps itself in the perfect crystal, by 1.69 eV, so no more than the rest of its depth binds it to the defect.", "With the Fermi level less than 1.54 eV below the conduction-band bottom its energy is below zero, so it would form until it had pushed the Fermi level back.", "Another form of this crystal is 4 meV per atom lower, so this one may be unstable to a distortion that this supercell can't hold.", "At one or more charges, the potentials at the distant atoms, on which the correction for the supercell's size is aligned, disagree among themselves. So that correction is unusually uncertain there, and the values that it's likeliest to spoil aren't given."]}, "run_times": {"this_property": ["Our DFT code, HSE06 single point with band energies (8 atoms, 3×3×3 k-mesh, bands at 2 k-points): 14 s on 16 vCPUs (AMD EPYC).", "Our DFT code, r²SCAN single point with band energies (8 atoms, 5×5×5 k-mesh, bands at 4 k-points): 5 s on 4 vCPUs (AMD EPYC).", "Our DFT code, r²SCAN DFPT Γ-point phonons, permittivity and Born charges with their ground state (8 atoms, 4×4×4 k-mesh, further k-points of its own for the field's response): 27 s on 4 vCPUs (AMD EPYC).", "pydefect, finite-size charge corrections, 26 runs: 2 to 3 s each on 4 vCPUs, summing to 61 s.", "Its runs, timed or not, include those on the perfect crystal, and any on an element, but not those behind its hull of competing phases."]}}